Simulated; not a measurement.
{"formula": "YbCu3Mn4O12", "space_group": "Im-3", "property": "a calculation that gave no result", "of": {"calculation": "a hybrid functional", "settings": {"hybrid": "HSE06"}}, "method": {"name": "a hybrid functional, for the crystal as relaxed in r²SCAN+U (U = 1.7 eV on Mn)", "program": "dft"}, "notes": ["The remaining notes are on the crystal's structure and ground state.", "r²SCAN binds trivalent Yb too weakly, by about 0.6 eV for each Yb atom beyond its usual error, and divalent YbCl₂ by 0.4, in our tests against measurement. It also puts Yb's filled 4f levels too high, which narrows the gap of a compound of divalent Yb or closes it. r²SCAN binds monovalent Cu in oxides too weakly against divalent Cu and the metal, by about 0.1 eV for each Cu atom in our test against measurement. So it makes Cu₂O unstable against CuO and Cu, though the real one is stable.", "r²SCAN+U can choose the wrong magnetic order, or give one to a crystal that really has none."], "caution": "The crystal's structure or ground state is in some doubt; see the notes after the results.", "structure": {"cell": {"a": 7.239}, "sites": [["Yb", "2a", 0, 0, 0], ["Cu", "6b", 0, 0.5, 0.5], ["Mn", "8c", 0.25, 0.25, 0.25], ["O", "24g", 0, 0.1777, 0.2984]], "relaxed_in": "r²SCAN+U (U = 1.7 eV on Mn)", "starting_structure": "a calculated one from the Materials Project"}, "ground_state": {"method": "r²SCAN+U", "program": "dft", "energy_above_hull_meV_per_atom": 13, "magnetic_order": "ferrimagnetic", "kind_of_order_is_decided_in_this_method": false}, "notes_on_the_results": {"notes": ["The run of HSE06 didn't finish.", "The remaining notes are on the crystal's structure and ground state.", "The magnetic order is undecided, since the lowest states are too close to rank with confidence.", "The crystal comes out as a metal with its U, which suits insulators: a U favours moments, and an order of charges or orbitals that would open a gap can be missed."]}, "run_times": {"this_calculation": ["HSE06 single point with band energies, unfinished, 2 runs (20 atoms, 96 k-points, bands at 8 k-points, spin-polarised): 5.0 h each on 16 vCPUs (AMD EPYC).", "PBEsol+U single point, 6 runs (20 atoms, 16 k-points, spin-polarised): 32 s to 2.1 min each on 4 vCPUs (AMD EPYC), summing to 7.9 min.", "PBEsol+U search for the lowest filling of the orbitals (20 atoms, 16 k-points, spin-polarised, light settings): 32 s on 4 vCPUs (AMD EPYC).", "Together these used 161 vCPU-hours."]}}